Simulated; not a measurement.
{"step": "SiF3N(CH3)2* → N(CH3)2* + SiF3*", "face": "HfSi(210)", "about": "Part of a network of reactions for the thermal atomic layer deposition of HfSi on itself. The slab was cut from the crystal at rev-vdW-DF2's lattice (a = 6.878, b = 3.778, c = 5.234 Å), and is 6.0 Å thick, with its lowest 42% of atoms held and Si outermost. In rev-vdW-DF2 it had the lowest surface energy of 39 endings of 9 low-index faces that aren't polar, each in its smallest cell, at chemical potentials midway between those of the film's equilibria with its two neighbouring solids. In rev-vdW-DF2's tests of this slab with Cl, CO and an adatom, a finer k-mesh than the energies' moved an energy of adsorption by up to 0.004 eV (0.2%), a wider cell (where the site was the same) by 0.009 eV (0.5%), and more held layers by 0.07 eV (4.1%), where the percentages are of those energies' mean size.", "method": "Plane-wave PAW DFT in our DFT code. rev-vdW-DF2 made the structures and vibrations, from starts that learned potentials proposed, and r²SCAN+rVV10, optB88-vdW and RPBE are single points on those structures. optB88-vdW is close kin to rev-vdW-DF2, so their agreement shows little, and RPBE has no dispersion, so it binds large fragments too weakly. A star marks what is adsorbed. Each fragment is alone in its cell on a clean face, where a film that grows is crowded and rough. Energies are electronic, with no zero-point energy unless they say so. The slab is Hf24Si24, with its lowest 20 atoms held, in a cell of 1.07 nm² by 25 Å, with a dipole correction. Its k-mesh is 2×2 shifted for structures and 3×3 for energies, which are extrapolated from a Gaussian smearing of 0.2 eV. Each energy had a search for lower electronic states. rev-vdW-DF2's also tested for a magnet, and the other methods have spin only where it found one. Wavenumbers are with the slab held still, so by the reduced mass the stretch of a bond to one of its atoms is too low, by up to about half where that atom is much the lighter. Reactants and products are each at their lowest found, and apart, from runs that aren't among those timed here. For a metal complex that any cycle doses, a whole silane, H2, O2, O3 and N2O, that is only among the forms in which it lands from the gas. Free molecules and solids were relaxed in rev-vdW-DF2 too, in cells and meshes of their own, and each method has one cutoff for them and the slab. Atoms count as bonded within 1.22 times the sum of their covalent radii plus 0.1 Å, and hollows of different stacking aren't told apart.", "search": "The learned potential PET-MAD began 18 scans and 40 guesses with the bonds half made, and refined the lowest, which it also tried at 24 other places. Another learned potential climbed from 32 copies of the lowest tops. DFT tried 3 of the lowest paths, and a lower one may exist. Moves between sites and conformers are taken to be faster than the step. One calculator jumped between all these structures, which is the likely cause of any warning on its trajectory's energy.", "known_errors": ["Against 15 barriers of small molecules on Ru, Rh, Ir and NiAl, derived from measurements (three are those of functionals that match molecular beams, one of them RPBE), the mean absolute error was 0.41 eV (46% of the mean size) in rev-vdW-DF2, 0.50 (55%) in r²SCAN+rVV10, 0.35 (39%) in optB88-vdW and 0.16 (18%) in RPBE. On average rev-vdW-DF2 put the 7 from the gas 0.56 eV (77%) too low, the 5 splittings on the surface 0.29 eV (31%) too low and the 3 recombinations 0.28 eV (22%) too high. In rev-vdW-DF2, 29 differences between them of over 0.2 eV (0.87 on average) were 58% off, and 86% had the right sign. So rev-vdW-DF2 missed our pass mark (0.2 eV and 25%, with differences under 50% off and 85% right in sign). RPBE met it. Trends between faces are barely tested. No measured case had a halogen, a precursor or a large ligand, or was on Mo or a silicide.", "A random 162 steps were searched again on PET-MAD alone, about three times as hard and from another seed. In rev-vdW-DF2 its top was over 0.1 eV lower (about 14% of a typical barrier) in 24, and that much higher in 11. Only 10 of the lower ones were converged saddles that lead to the products, and those were at most 0.5 eV lower.", "As a test of the program alone, VASP made r²SCAN+rVV10 single points on the same structures for 1099 steps of smaller fragments without spin. Its barriers differed from our DFT code's by a mean 0.004 eV (0.6% of their mean size), and by at most 0.03."], "outcome": "The top is a saddle that was converged on DFT's forces, with a negative curvature along its mode. DFT relaxations from its two sides gave the structures before and after it. Those could stop at 0.05 eV/Å, so either may be a shelf and no true minimum. It's the highest point of a path of several stages, not all of which DFT followed.", "top_above_the_reactants_eV": {"rev-vdW-DF2": 0.46, "r²SCAN+rVV10": 0.54, "optB88-vdW": 0.45, "RPBE": 0.61, "range": "0.16 eV, 31% of their mean size (0.09 eV without RPBE)"}, "top_above_the_free_molecule_eV": {"rev-vdW-DF2": -0.45, "r²SCAN+rVV10": -0.51, "optB88-vdW": -0.56, "RPBE": 0.78, "range": "1.34 eV, 233% of their mean size (0.11 eV without RPBE)", "signs": "differ, but only by RPBE's"}, "reaction_energy_eV": {"rev-vdW-DF2": -0.29, "r²SCAN+rVV10": -0.07, "optB88-vdW": -0.29, "RPBE": -0.3, "range": "0.23 eV, 97% of their mean size (0.22 eV without RPBE)", "signs": "agree"}, "rates": {"about": "By transition-state theory, at kT/h over the highest in free energy of the top and the two sides, with no tunnelling, diffusion or count of equivalent paths. Where two fragments meet, a constant is per site, and is to be multiplied by both coverages. The adsorbate's atoms vibrate harmonically on a rigid slab, with imaginary modes and those under 50 cm⁻¹ raised to that, which understates the entropy of what is loosely bound.", "°C": [200, 300, 400], "forward": {"rev-vdW-DF2_zero_point_change_to_the_top_eV": -0.06, "rev-vdW-DF2_prefactor_over_the_top_at_300_°C_per_s": "2.5e+12", "log10_rate_constant_per_s": {"rev-vdW-DF2": [8.1, 8.9, 9.4], "r²SCAN+rVV10": [7.2, 8.2, 8.8], "optB88-vdW": [8.2, 9.0, 9.5], "RPBE": [6.5, 7.6, 8.3], "range": [1.7, 1.4, 1.2], "range_without_RPBE": [1.0, 0.8, 0.7]}}, "backward": {"rev-vdW-DF2_zero_point_change_to_the_top_eV": 0.05, "rev-vdW-DF2_prefactor_over_the_top_at_300_°C_per_s": "4.0e+11", "log10_rate_constant_per_s": {"rev-vdW-DF2": [3.2, 4.6, 5.6], "r²SCAN+rVV10": [4.6, 5.8, 6.6], "optB88-vdW": [3.2, 4.7, 5.7], "RPBE": [1.5, 3.2, 4.4], "range": [3.1, 2.6, 2.2], "range_without_RPBE": [1.4, 1.2, 1.0]}}, "from_the_gas": {"about": "Of an ideal gas that is trapped at every collision, and then either leaves or takes this step, on 15 sites a nm².", "collisions_per_site_and_s_at_10_Pa": [7100.0, 6500.0, 6000.0], "log10_chance_per_collision": {"rev-vdW-DF2": [-0.8, -1.4, -1.9], "r²SCAN+rVV10": [-0.3, -0.9, -1.4], "optB88-vdW": [-0.1, -0.6, -1.1], "RPBE": [-13.8, -12.2, -11.1], "range": [13.7, 11.6, 10.0], "range_without_RPBE": [0.7, 0.8, 0.8]}}}, "in_rev-vdW-DF2": {"apart": {"SiF3N(CH3)2*": "N to 1 Hf", "N(CH3)2*": "N to 1 Hf", "SiF3*": "F to 1 Hf (×2); Si to 2 Hf"}, "along_the_path": {"before": {"eV_against_the_top_on_the_structures_mesh": -0.19, "parting_N5–Si10_Å": 1.94, "bonded": "N to 1 Hf; Si to 1 Hf and 1 Si; F to 1 Hf"}, "top": {"eV_against_the_top_on_the_structures_mesh": 0.0, "parting_N5–Si10_Å": 2.48, "bonded": "N to 1 Hf; Si to 1 Hf and 1 Si; F to 1 Hf"}, "after": {"eV_against_the_top_on_the_structures_mesh": -0.2, "parting_N5–Si10_Å": 3.3, "bonded": "N to 1 Hf; Si to 1 Hf and 1 Si; F to 1 Hf"}}, "at_the_top": {"bonds_to_the_slab_Å": {"N5–Hf(s)": [2.13], "Si10–Si(s)": [2.35], "Si10–Hf(s)": [3.31], "F11–Hf(s)": [2.57]}, "own_bonds_Å": {"C1–N5": 1.47, "N5–C6": 1.47, "Si10–F11": 1.65, "Si10–F12": 1.64, "Si10–F13": 1.61}, "bader_charge_e": -0.94, "bader_charges_e": {"C1": 0.3, "N5": -1.17, "C6": 0.3, "Si10": 2.2, "F11": -0.89, "F12": -0.87, "F13": -0.85}, "work_function_eV": {"clean": 4.4, "with_it": 4.65}, "d_band_centre_of_the_bonded_atoms_when_clean_eV": 1.42, "largest_move_of_a_slab_atom_Å": 0.25, "wavenumbers_cm-1": "177i 55 64 69 89 155 167 169 186 215 231 254 269 284 343 378 433 511 703 735 859 890 1020 1066 1089 1113 1204 1381 1404 1418 1432 1437 1452 2885 2889 2937 2949 2983 3014", "structure_Å": "C1 0.00 0.00 2.71; H2 -1.09 -0.09 2.84; H3 0.47 0.04 3.71; H4 0.36 -0.90 2.19; N5 0.33 1.21 1.93; C6 -0.19 2.39 2.65; H7 0.11 2.37 3.71; H8 -1.30 2.42 2.61; H9 0.18 3.32 2.19; Si10 2.79 1.44 2.01; F11 2.79 -0.19 1.71; F12 4.41 1.58 2.25; F13 2.38 1.75 3.54; Hf(s) 0.10 1.18 -0.19; Hf(s) 3.15 -0.21 -0.84; Si(s) 2.45 2.63 0.03"}}, "notes": ["SiF3N(CH3)2* is taken as it lands from the gas, with no full bond from its Si to the slab. A form with one may be much lower, and may be the one in which it lands on another face.", "In RPBE the reactant lies above the free molecule at this structure, so that method's rates here mean little."], "run_times": ["a search for a fragment's poses with the learned potential PET-MAD (61 atoms): 761 s on 16 vCPUs (Intel Xeon).", "a search for a step's saddles with the learned potential PET-MAD (61 atoms): 998 s on 16 vCPUs (AMD EPYC).", "rev-vdW-DF2 search for a saddle and its ends in our DFT code, with the learned potential PET-MAD choosing the steps (61 atoms): 541 s on 16 vCPUs (AMD EPYC).", "rev-vdW-DF2 relaxation of a slab in our DFT code (48 atoms): 69 s on 16 vCPUs (Intel Xeon).", "rev-vdW-DF2 single point on a slab in our DFT code, with a search for lower electronic states, 3 runs (48 to 61 atoms): 46 to 528 s each on 16 vCPUs (AMD EPYC, Intel Xeon).", "r²SCAN+rVV10 single point on a slab in our DFT code, with a search for lower electronic states, 2 runs (48 to 61 atoms): 94 to 441 s each on 16 vCPUs (AMD EPYC, Intel Xeon).", "optB88-vdW single point on a slab in our DFT code, with a search for lower electronic states, 2 runs (48 to 61 atoms): 55 to 79 s each on 16 vCPUs (Intel Xeon).", "RPBE single point on a slab in our DFT code, with a search for lower electronic states, 2 runs (48 to 61 atoms): 33 to 55 s each on 16 vCPUs (AMD EPYC, Intel Xeon).", "searches for saddles and their ends with a learned potential, and not DFT (61 atoms): 22 s on one shared H100.", "rev-vdW-DF2 force constants of an adsorbate by finite differences in our DFT code, 3 runs (61 atoms): 518 to 764 s each on 16 vCPUs (AMD EPYC, Intel Xeon)."]}